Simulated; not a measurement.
{"formula": "Hg2Ge2AsP3", "space_group": "C2", "property": "point defect", "of": {"defect": "Hg vacancy"}, "method": {"name": "HSE06 supercell at one k-point, with the atoms held where r²SCAN left them after a search in PBEsol, and corrected for its size", "program": "VASP 6.6.1, with our DFT code for the band gap and the permittivities, and pydefect 0.10.1 for the correction", "known_error": "This sort of defect wasn't checked systematically, but donors' levels deeper than 0.1 eV were 0.3 eV from measured ones on average, and anion vacancies' 0.5 eV; those tests had no host whose gap r²SCAN closes."}, "notes": ["Charges from +2 to −2 were calculated, in a supercell of 48 atoms whose images lie 10.7 Å apart. There, at one mean-value k-point, away from Γ, VASP relaxed 28 defect structures with PBEsol, and then, with r²SCAN, the best at each charge that the defect held. A relaxation stops, often at its first step in the second functional, once it is predicted to gain under 4 meV more in the first or 8 meV in the second, and that gain is counted. One that runs out of steps may have up to 50 meV left. The size correction (after Kumagai and Oba) uses a static permittivity of 19 to 21 by axis, from our DFT code's perturbation theory with r²SCAN. That functional gives this crystal a direct gap of only 0.09 eV, so the permittivity is a rough one, from a coarse k-mesh that avoids the points of high symmetry.", "A shallow level's depth isn't the hybrid's own, since the model takes its mass and permittivity from the study in r²SCAN.", "The remaining notes are on the crystal's structure and ground state.", "The ground state's two gaps alone don't show whether spin–orbit coupling has inverted the bands."], "caution": "Some of these results are doubtful; see the notes after them.", "structure": {"cell": {"a": 12.421, "b": 5.773, "c": 5.803, "beta": 117.37}, "sites": [["Hg", "4c", 0.1303, 0, 0.8684], ["Ge", "4c", 0.1263, 0.4854, 0.38], ["As", "2a", 0, 0.7164, 0], ["P", "2b", 0, 0.2701, 0.5], ["P", "4c", 0.2494, 0.2365, 0.282]], "relaxed_in": "r²SCAN", "starting_structure": "a calculated one from the Open Quantum Materials Database"}, "values": {"host_band_gap_eV": 0.49, "stable_charges": null, "transition_levels": [{"charges": "-1/-2", "above_valence_band_eV": 0.03, "below_conduction_band_eV": 0.46, "kind": "shallow acceptor"}]}, "ground_state": {"method": "r²SCAN", "program": "our DFT code", "energy_above_hull_meV_per_atom": 22, "magnetic_order": "none"}, "notes_on_the_results": {"notes": ["VASP then ran HSE06 on five of the defect's structures and on the perfect cell, with the atoms held. Those are the states that were stable in r²SCAN or might become so, and the hybrid hasn't tested any other charge. The valence-band top is the perfect cell's highest level, moved by r²SCAN's step from its k-point to the true top, and the gap of 0.5 eV is HSE06's by our DFT code. Spin–orbit coupling is left out, and may narrow that gap by up to a few tenths of an eV.", "A charge of +2 isn't counted, since its last carriers are probably the band's own, which only so small a cell holds near the defect.", "As the Fermi level rises through the gap, the defect's charge seems to go from +2 to −1, then −2. (+2/−1) isn't settled, and came out 0.02 eV above the valence-band top and 0.47 eV below the conduction-band bottom. It takes more than one electron at once, but there the charge +1 lies 0.08 eV higher and 0 lies 0.02 eV higher by a hydrogen-like estimate, so near that a negative U isn't shown. (−1/−2) is shallow: no deeper state of its hole was found, and a hydrogen-like model with a calculated band mass of 0.21 free-electron masses binds it by roughly 0.03 eV.", "Counting from the valence-band top, the study from r²SCAN's energies, in the same gap, has (0/−1) shallow, under 0.01 eV from the valence-band top by a hydrogen-like model; (−1/−2) shallow, about 0.03 eV from the valence-band top by a hydrogen-like model.", "At a charge of −2, its 3 nearest P (at first 2.55 Å away) move about 0.25 Å inwards, and its nearest As (at first 2.65 Å away) moves about 0.35 Å inwards. At a charge of +2, one P atom nearby moves 2.7 Å, into the empty site, and then has 2 P at 2.25 to 2.34 Å and 1 As at 2.43 Å.", "In HSE06 some of the charge is in a band at a charge of −1, so that state is left out.", "At a charge of 0 or above, the vacancy's holes can bond the anions around it in many ways. So further starting structures brought those anions together, or moved one towards the empty site. The most promising new structures, if any, were also relaxed in r²SCAN, and count where it finds them clearly lower. A still lower one isn't ruled out. That near the valence-band top, and at so high a charge, (+2/−1) may not lie in the gap at all, given the error of the correction for the cell's size.", "These further numbers aren't settled. A state at a charge of −1 isn't counted, since some of the charge is in a band. If it is counted, then by HSE06's own states, at +2, +1, 0, −1 and −2, the metastable (−1/−2) lies 0.02 eV above the valence-band top. The energy of so spread a hole depends on the cell. At its one k-point, the perfect crystal's highest filled level lies 0.36 eV below the valence-band top, and the hole gains up to 0.12 eV by exchange with itself.", "At a charge of +2 it has in effect become P on Hg's site beside a vacancy of P. No barrier to that change was calculated, so a plain vacancy may persist, with other levels. With so narrow a gap in r²SCAN the bands are far from parabolic, so the band mass is rough, and so is a shallow level's depth. Only the nearest neighbours are listed, so longer bonds may be left out.", "The study in r²SCAN has these doubts, which the hybrid hasn't tested. With the Fermi level at the valence-band top, Ge on Hg's site and a distant vacancy of Ge together cost 0.7 eV less, so there this vacancy may turn into such a pair.", "The remaining notes are on the crystal's structure and ground state.", "In r²SCAN, a gap as narrow as this crystal's is often half the real one, or less."]}, "run_times": {"this_property": ["Our DFT code, r²SCAN single point (8 atoms, 48 k-points): 9 s on 4 vCPUs (Intel Xeon Platinum 8488C).", "Our DFT code, HSE06 single point (8 atoms, 75 k-points): 58 s on 16 vCPUs (AMD EPYC).", "Our DFT code, HSE06 single point with band energies (8 atoms, 75 k-points, bands at 5 k-points): 1.8 min on 16 vCPUs (AMD EPYC).", "Our DFT code, r²SCAN single point with band energies (8 atoms, 5×5×5 k-mesh, bands at 4 k-points): 12 s on 4 vCPUs (AMD EPYC).", "Our DFT code, r²SCAN DFPT permittivity and Born charges with their ground state (8 atoms, 50 k-points): 1.9 min on 16 vCPUs (AMD EPYC).", "Our DFT code, r²SCAN DFPT Γ-point phonons with their ground state (8 atoms, 50 k-points): 11 min on 16 vCPUs (AMD EPYC).", "pydefect, finite-size charge corrections, 24 runs: 1 to 3 s each on 4 vCPUs (AMD EPYC), summing to 53 s.", "Its runs, timed or not, include those on the perfect crystal, and the semilocal search for the defect's structures."]}}